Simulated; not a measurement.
{"formula": "HgNp2I6", "space_group": "P-31m", "property": "orbital make-up of the electronic states", "method": {"name": "r²SCAN+rVV10, with Löwdin's projections of the states", "program": "our DFT code", "known_error": "In our tests on 61 crystals, our DFT code and VASP agreed within 0.05 eV on a centre and 1 point on a share nine times in ten, but another choice of orbitals often changes a share by 10 to 60% of itself, and typically moves a centre by 0.1 eV, or by 0.3 for an early metal's d and 0.7 for a metal's p."}, "notes": ["Our DFT code projects the states on free atoms' orbitals, made orthogonal by Löwdin's method, and our own script averages over energy, so counts and shares are approximate.", "A shell's centre is the mean energy of the middle 80% of its filled states, over all its element's atoms, and its marks are the means around their 10% and 90% points. Its count includes its share of the bonds, so a formally empty shell has one too.", "In reality the 5f states of Np are much changed by spin–orbit coupling and by correlation, which are left out, so their figures are only a rough guide.", "The shares of the highest filled and the lowest empty state are means over any states that are degenerate with them. Those within 0.3 eV can differ, since a flatter band nearby can outweigh that state.", "The d shell of Np is wide enough to take in part of the neighbours' states, so its weight in the filled states can be too high.", "These states are calculated without spin–orbit coupling, which would split Hg 5d and I 5p.", "The remaining notes are on the crystal's structure and ground state.", "A partly filled 5f shell has several states in r²SCAN, and a calculation can end in one that is up to 0.1 eV per atom above the lowest, with another gap and another ranking of the magnetic orders.", "The ground state's moments on neptunium are the spins alone, without the orbital moments that spin–orbit coupling brings. The real moments on neptunium, and their order, may be quite different, or they may vanish.", "r²SCAN puts the filled 5f levels of neptunium too high and the empty ones too low, so the real gap may be much wider than r²SCAN's, as it was by 1.5 to 2 eV in our tests of three dioxides.", "r²SCAN+rVV10 can choose the wrong magnetic order, or give one to a crystal that really has none."], "caution": "Some of these results are doubtful; see the notes after them.", "structure": {"cell": {"a": 8.052, "c": 7.601}, "sites": [["Hg", "1a", 0, 0, 0], ["Np", "2d", "1/3", "2/3", 0.5], ["I", "6k", 0.373, 0, 0.2611]], "relaxed_in": "r²SCAN+rVV10", "starting_structure": "a calculated one from the Alexandria database"}, "values": {"filled_shells": {"Hg 5d": {"electrons_per_atom": 10.0, "centre_eV": -4.83, "lower_mark_eV": -4.9, "upper_mark_eV": -4.7}, "Np 6d": {"electrons_per_atom": 1.9, "centre_eV": null, "lower_mark_eV": null, "upper_mark_eV": -2.0}, "Np 5f": {"electrons_per_atom": 4.2, "centre_eV": -0.77, "lower_mark_eV": -2.0, "upper_mark_eV": -0.5}, "I 5p": {"electrons_per_atom": 5.2, "centre_eV": -2.71, "lower_mark_eV": -3.7, "upper_mark_eV": -1.8}}, "shares_within_0.3_eV_of_the_valence_band_top_percent": {"I 5p": 29, "Np 5f": 23, "Np 6d": 3, "the rest": 45}, "shares_within_0.3_eV_of_the_conduction_band_bottom_percent": {"Np 5f": 96, "I 5p": 2, "Np 6d": 1, "the rest": 1}, "shares_of_the_highest_filled_state_percent": {"I 5p": 38, "Np 5f": 7, "the rest": 56}, "shares_of_the_lowest_empty_state_percent": {"Np 5f": 97, "I 5p": 1, "Np 6d": 1, "the rest": 1}}, "ground_state": {"method": "r²SCAN+rVV10", "program": "our DFT code", "energy_above_hull_meV_per_atom": 106, "magnetic_order": "antiferromagnetic"}, "notes_on_the_results": {"notes": ["Part of Np 6d lies far down, among the s bands, which pull its lower mark down to −12.7 eV, and can pull its centre too, which comes out at −4.03 eV, so neither is given as a value.", "Energies are from the valence-band top, and states are counted down to −12 eV, or −17 for Hg 5d, Np 6d and I 5p. A shell may have gaps between its marks, so its centre is a mean and needn't be a level. Weight in a distant band can pull a mark far out, and the centre too.", "The rest of the states lies in shells that aren't named, such as most elements' outer s, or in no orbital, as between the atoms. At the valence-band top it is so large that the named shells are a poor description. Most metals' empty p shells aren't projected on, so their neighbours' counts and shares take in part of that weight.", "The remaining notes are on the crystal's structure and ground state.", "The crystal's relaxation moved far from the starting structure.", "The crystal's strongest bonds, judged by their lengths, formed layers before its relaxation, and now form a three-dimensional network."]}, "run_times": {"this_property": ["Our DFT code, r²SCAN+rVV10 single point with density of states (9 atoms, 4×4×4 k-mesh, 8×8×8 k-mesh for the density of states, spin-polarised): 1.8 min on 16 vCPUs (Intel Xeon)."]}}